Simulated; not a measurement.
{"material": "PtSn₄ on Si(111)", "family": "metallic compounds on silicon and germanium", "design": {"semiconductor": "Si", "face": "(111)", "contact": "PtSn4"}, "method": "Our DFT code. The contact is strained by up to 7% to fit the semiconductor's face, in up to eight orientations. For each, the learned potential PET-MAD searches where the two crystals end and how their outer atoms lie. Cells are ranked by its interface energy plus its energy for straining 1 nm of the contact. The lowest four, of those within 0.4 J/m² of the lowest, are relaxed in r²SCAN with PAW at 480 eV. Each alternates semiconductor and contact, with no vacuum and two interfaces, which are searched separately. Unless the face is polar, its barrier is the mean of the two. The electrostatic potential in the semiconductor's middle places the bulk's HSE06 band edges against r²SCAN's Fermi level, and the result is the mean over the cells. A cell's k-mesh is shifted to leave out the zone's centre and its other high-symmetry points, so that r²SCAN's narrow gap holds the Fermi level back less. VASP supplied the edges' small steps from the k-mesh to the true extrema, and the valence edge's rise by spin–orbit coupling.", "check_against_measurements": {"summary": "This method failed its comparison with measurements on such contacts. Against published barriers of 12 compound contacts on Si and Ge, half of them sputtered nitrides and most with one reading, it was 0.30 eV off (root mean square). The difference between two contacts was 0.36 eV off, which is worse than the 0.26 eV of predicting none, and had the right sign in only 7 of 18 pairs that differ by 0.2 eV or more. Three of the nitrides, including the worst miss, had an amorphous layer at the interface, which the calculation lacks, but it fails without them too. SiGe and interface energies are unchecked. So these values are this method's, and aren't known to be a real contact's.", "properties": {}}, "no_result": "1 of its 1 searches gave no sound cell, as atoms overlapped or sank too deep into the semiconductor, no metal was left, or their runs were lost.", "run_times": ["structure search with the learned potential PET-MAD, 2 runs (79 to 80 atoms): 347 to 584 s each on 16 vCPUs (AMD EPYC)."]}